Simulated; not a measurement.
{"formula": "AgCuZnSnSe4", "space_group": "I-4", "property": "point defect", "of": {"defect": "Al on Zn's site"}, "method": {"name": "HSE06 supercell at one k-point, with the atoms held where r²SCAN+rVV10 left them after a search in PBEsol, and corrected for its size", "program": "VASP 6.6.1, with our DFT code for the band gap and the permittivities, and pydefect 0.10.1 for the correction", "known_error": "Twenty donors' levels were 0.13 eV from measured ones on average, but the eight deeper than 0.1 eV were 0.3 off and the worst 1.2."}, "notes": ["Charges from +1 to −1 were calculated, in a supercell of 48 atoms whose images lie 10.8 Å apart. There, at one mean-value k-point, away from Γ, VASP relaxed nine defect structures with PBEsol, and then, with r²SCAN+rVV10, the best at each charge that the defect held. A relaxation stops, often at its first step in the second functional, once it is predicted to gain under 4 meV more in the first or 8 meV in the second, and that gain is counted. One that runs out of steps may have up to 50 meV left. The size correction (after Kumagai and Oba) uses a static permittivity of 12.4 to 12.9 by axis, from our DFT code's perturbation theory with r²SCAN. That functional gives this crystal a direct gap of only 0.13 eV, so the permittivity is a rough one, from a coarse k-mesh that avoids the points of high symmetry.", "A shallow level's depth isn't the hybrid's own, since the model takes its mass and permittivity from the study in r²SCAN.", "The remaining notes are on the crystal's structure and ground state.", "r²SCAN+rVV10 puts Cu's and Ag's filled d levels too high, so such a compound's gap is typically 0.6 to 1.1 eV too narrow, and can close."], "caution": "Some of these results are doubtful; see the notes after them.", "values": {"host_band_gap_eV": 0.79, "stable_charges": [1, 0], "transition_levels": [{"charges": "+1/0", "above_valence_band_eV": 0.79, "below_conduction_band_eV": 0.0, "kind": "shallow donor"}]}, "structure": {"cell": {"a": 5.804, "c": 11.531}, "sites": [["Ag", "2a", 0, 0, 0], ["Cu", "2c", 0, 0.5, 0.25], ["Zn", "2b", 0, 0, 0.5], ["Sn", "2d", 0, 0.5, 0.75], ["Se", "8g", 0.2257, 0.2497, 0.3727]], "relaxed_in": "r²SCAN+rVV10", "starting_structure": "a calculated one from the Open Quantum Materials Database"}, "ground_state": {"method": "r²SCAN+rVV10", "program": "our DFT code", "energy_above_hull_meV_per_atom": 21, "magnetic_order": "none"}, "notes_on_the_results": {"notes": ["VASP then ran HSE06 on two of the defect's structures and on the perfect cell, with the atoms held. Those are the states that were stable in r²SCAN or might become so, and the hybrid hasn't tested any other charge. The valence-band top is the perfect cell's highest level, moved by r²SCAN's step from its k-point to the true top, and the gap of 0.8 eV is HSE06's by our DFT code. These values leave out spin–orbit coupling, which narrows the ground state's gap by 0.04 eV.", "As the Fermi level rises through the gap, the defect's charge goes from +1 to 0. (+1/0) is shallow: no deeper state of its electron was found, and a hydrogen-like model with a calculated band mass of 0.082 free-electron masses binds it by under 0.01 eV. No negative state was found to be stable in the gap.", "Counting from the valence-band top, the study from r²SCAN+rVV10's energies, in the same gap, has (+1/0) shallow, under 0.01 eV from the conduction-band bottom by a hydrogen-like model.", "At a charge of +1, it has 4 Se at 2.42 Å, where Zn had 4 Se at 2.44 Å.", "In HSE06 some of the charge is in a band at a charge of 0, so that state is left out.", "At a charge of −1 the extra electrons spread widely from each of the search's usual starting structures that settled in PBEsol, whose conduction band lies too low. So three distorted starting structures were relaxed again at a k-point where that band lies 0.38 eV higher. None gave a settled structure with those electrons localised in the gap. A DX centre isn't ruled out.", "These further numbers aren't settled. A state at a charge of 0 isn't counted, since some of the charge is in a band. If it is counted, then by HSE06's own states, at +1 and 0, (+1/0) lies 0.49 eV inside the conduction band. The energy of so spread an electron depends on the cell. At its one k-point, the perfect crystal's lowest empty level lies 0.75 eV above the conduction-band bottom, and the electron gains up to 0.11 eV by exchange with itself.", "With so narrow a gap in r²SCAN the bands are far from parabolic, so the band mass is rough, and so is a shallow level's depth. Only the nearest neighbours are listed, so longer bonds may be left out."]}, "run_times": {"this_property": ["Our DFT code, r²SCAN single point, 2 runs (8 atoms): 15 s (200 k-points) and 30 s (4×4×4 k-mesh) on 4 vCPUs.", "Our DFT code, r²SCAN single point with band energies, 4 runs (8 atoms): from 11 s (5×5×5 k-mesh, bands at 4 k-points) to 27 s (128 k-points, bands at 97 k-points) on 4 vCPUs (Intel Xeon 6975P-C), summing to 64 s.", "Our DFT code, HSE06 single point with band energies, 2 runs (8 atoms, 75 k-points): 46 s (bands at 3 k-points) and 68 s (bands at 1 k-point) on 16 vCPUs (AMD EPYC).", "Our DFT code, HSE06 single point (8 atoms, 75 k-points): 39 s on 16 vCPUs (AMD EPYC).", "Our DFT code, r²SCAN DFPT permittivity and Born charges with their ground state (8 atoms, 4×4×4 k-mesh): 11 min on 4 vCPUs (Intel Xeon 6975P-C).", "Our DFT code, r²SCAN DFPT Γ-point phonons with their ground state (8 atoms, 4×4×4 k-mesh): 23 min on 4 vCPUs (AMD EPYC 9R45).", "pydefect, finite-size charge corrections, 9 runs: 2 to 3 s each on 4 vCPUs (AMD EPYC), summing to 24 s.", "Its runs, timed or not, include those on the perfect crystal, and the semilocal search for the defect's structures."]}}